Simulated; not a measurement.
{"material": "amorphous Ge₃₇Sb₁₄Te₄₉", "family": "selector and phase-change alloys", "design": {"base": "Te", "second": "Sb", "second_percent": 14, "third": "Ge", "third_percent": 37, "fourth": null, "fourth_percent": 0}, "nominal_atomic_percent": {"Ge": 37.0, "Sb": 14.0, "Te": 49.0}, "method": "One cell of this glass, which learned potentials quenched from the melt and DFT then relaxed. One cell's values scatter about the glass's. The melts were cooled under a load, which was chosen to bring six trial glasses near their measured densities. So fast a quench leaves more disorder than a real glass has, and the composition may really crystallise or unmix. VASP then calculated the cells in r²SCAN+rVV10 at one k-point, without spin. A cell counts as relaxed if no force is over 0.15 eV/Å. A learned potential proposes how the ions follow a strain or a field, and directions in which it slides are pinned. That can leave one cell's modulus a fifth too high. The moduli are Voigt's averages, an upper bound. Neighbours are counted within 0.4 Å of the sum of their covalent radii but not across four-membered rings, and their means are over the atoms. The mean bond length averages each kind of bond's median. The formation energy is from the elements' crystals and molecules, whose runs had their own cutoff and k-meshes, with no correction. The electrons' responses are plain r²SCAN's. The spectrum is of independent electrons on a finer mesh, with the empty bands raised by HSE06's shift. Tauc's line is fitted where α is 100,000 to 400,000 per cm. The index is at 1550 nm, from that spectrum alone. The index leaves out the defects' absorption, below the Tauc gap or under 0.25 eV in r²SCAN. A nearly gapless cell's index can be a fifth from the others'.", "check_against_measurements": {"summary": "Against measurements on chalcogenide films and glasses, this method's mean error, and its root-mean-square error in a change, were: density 3% low and 4% (32 cases, and 1 with no value); Young's modulus 14% low and 20% (32 cases); index 7% high and 11% (18 cases); dielectric constant κ 4% high and 24% (8 cases, and 2 with no value); Tauc gap 22% low and 29% (27 cases). Over amorphous materials of all sorts, they were 1% high and 2% for 50 bond lengths, and 1% high and 13% for 53 coordination numbers. Between like materials the Tauc gap did no better than predicting no change. There were too few cases to judge dielectric constant κ. No formation energy or thermal conductivity was compared.", "properties": {"density": {"bar": "met", "least_change_taken_as_resolved": "10%"}, "Young's modulus": {"bar": "missed, with an error in a change of 20%, against a bar of 13% and 44% for predicting no change", "least_change_taken_as_resolved": "22%"}, "refractive index": {"bar": "missed, with an error in a change of 11%, against a bar of 3.5% and 22% for predicting no change", "least_change_taken_as_resolved": "13%"}, "mean bond length": {"bar": "missed, with an error in a change of 2.7% among films, against a bar of 2% and 22% for predicting no change", "least_change_taken_as_resolved": "4%"}, "mean coordination number": {"bar": "missed, with an error in a change of 13% (15% among films), against a bar of 10% and 69% for predicting no change", "least_change_taken_as_resolved": "17%"}}, "failed": {"Tauc gap, between like materials": "an error in a change of 29%, against a bar of 9% and 24% for predicting no change"}}, "atoms_in_the_cell": {"Ge": 37, "Sb": 14, "Te": 49}, "density_g_per_cm3": 5.594, "youngs_modulus_gpa": 25.649, "mean_coordination": 2.96, "mean_bond_length_angstrom": 2.748, "formation_energy_ev_per_atom": 0.066, "bulk_modulus_gpa": 19.289, "shear_modulus_gpa": 10.032, "failures": [], "structure_from_the_learned_potential": {"cubic_cell_side_angstrom": 14.499, "positions_angstrom": {"Ge": [[4.929, 3.244, 13.491], [12.49, 0.137, 2.61], [0.199, 10.521, 6.063], [1.511, 12.766, 10.962], [7.885, 8.231, 2.825], [9.702, 7.706, 6.659], [12.157, 7.649, 3.591], [0.616, 8.879, 13.948], [13.781, 6.916, 7.273], [13.672, 6.787, 14.442], [11.238, 7.385, 14.077], [7.786, 6.282, 14.118], [2.528, 6.103, 1.657], [12.183, 10.605, 6.259], [1.997, 11.004, 12.697], [4.079, 1.934, 9.342], [11.796, 11.364, 0.321], [14.303, 3.041, 1.162], [2.465, 0.526, 14.027], [13.466, 3.532, 4.44], [6.609, 5.076, 7.854], [10.642, 11.847, 7.7], [10.302, 10.994, 11.386], [11.775, 12.263, 9.858], [4.82, 9.283, 0.799], [10.423, 9.752, 13.566], [14.153, 1.892, 8.416], [4.361, 8.212, 13.051], [11.678, 3.711, 11.759], [4.378, 4.784, 11.547], [7.69, 1.259, 2.114], [1.606, 2.336, 6.6], [3.67, 2.569, 3.305], [10.372, 3.865, 8.184], [5.612, 13.268, 14.076], [0.298, 6.523, 10.953], [7.136, 3.843, 0.004]], "Sb": [[3.163, 5.856, 8.095], [12.747, 0.624, 12.796], [3.174, 13.102, 5.229], [7.265, 13.392, 8.066], [4.625, 11.161, 3.534], [13.055, 13.705, 5.131], [14.276, 11.432, 9.336], [2.822, 11.354, 7.524], [6.89, 11.515, 12.247], [8.97, 4.548, 4.414], [6.58, 13.896, 5.271], [11.893, 0.503, 9.997], [8.226, 10.655, 7.526], [1.342, 4.948, 6.046]], "Te": [[13.494, 9.863, 1.542], [7.926, 9.965, 14.392], [0.908, 0.826, 11.665], [4.86, 0.796, 12.448], [6.229, 6.801, 11.856], [7.314, 11.351, 4.346], [2.37, 6.5, 12.98], [7.852, 3.044, 6.556], [2.864, 3.145, 0.68], [3.193, 12.264, 0.203], [10.092, 5.922, 12.25], [13.984, 4.39, 13.242], [8.334, 9.63, 10.232], [5.018, 9.542, 7.486], [6.306, 3.4, 10.033], [2.449, 8.815, 1.997], [9.095, 0.516, 4.231], [11.777, 2.706, 2.372], [8.915, 6.084, 8.875], [13.405, 8.753, 11.757], [2.148, 3.904, 9.879], [1.069, 1.607, 4.084], [5.502, 14.302, 1.998], [0.059, 14.49, 1.032], [3.459, 5.192, 4.166], [14.362, 5.708, 2.304], [10.62, 9.764, 4.356], [7.386, 6.776, 5.082], [10.499, 13.153, 1.684], [9.883, 6.601, 1.81], [12.792, 4.651, 9.467], [0.295, 13.678, 7.584], [9.838, 14.3, 7.272], [11.423, 5.75, 5.645], [8.698, 1.756, 14.243], [9.136, 13.223, 12.111], [1.399, 7.942, 8.879], [9.557, 2.112, 10.278], [5.815, 6.895, 1.579], [3.693, 13.269, 9.476], [11.96, 8.776, 8.237], [0.137, 8.155, 4.973], [13.191, 12.283, 12.814], [3.967, 10.008, 11.226], [6.557, 3.603, 2.585], [3.963, 8.843, 4.99], [0.796, 12.021, 3.909], [12.338, 1.892, 6.315], [4.22, 2.094, 6.679]]}}, "structure_relaxed_by_dft": {"cubic_cell_side_angstrom": 14.674, "positions_angstrom": {"Ge": [[4.958, 3.284, 13.501], [12.798, 0.26, 2.737], [14.607, 10.507, 6.236], [1.508, 12.627, 10.969], [8.011, 8.318, 3.027], [9.665, 7.584, 6.88], [11.992, 8.155, 3.557], [1.064, 8.93, 13.757], [13.667, 6.882, 7.397], [13.907, 7.068, 14.434], [11.454, 7.702, 14.335], [8.017, 6.223, 14.443], [2.605, 6.247, 1.512], [12.094, 10.652, 6.443], [2.439, 10.904, 12.579], [4.031, 1.869, 9.404], [11.995, 11.519, 0.557], [14.384, 3.29, 1.079], [2.675, 0.45, 14.324], [13.718, 3.653, 4.43], [6.666, 5.006, 8.044], [10.718, 12.054, 7.911], [10.567, 11.264, 11.666], [11.966, 12.454, 9.998], [4.981, 9.397, 0.816], [10.588, 10.029, 13.859], [14.535, 1.872, 8.37], [4.691, 8.258, 13.201], [11.72, 4.01, 11.919], [4.611, 4.822, 11.482], [7.326, 1.285, 2.185], [1.648, 2.508, 6.558], [3.605, 2.675, 3.087], [10.538, 3.865, 8.276], [5.791, 13.46, 14.318], [0.114, 6.65, 10.967], [7.116, 3.84, 0.025]], "Sb": [[3.202, 5.863, 8.238], [13.192, 0.387, 13.021], [3.075, 13.145, 5.325], [7.542, 13.906, 8.166], [4.457, 11.29, 3.516], [13.212, 13.967, 5.363], [14.322, 11.268, 9.428], [2.875, 11.245, 7.542], [7.152, 11.749, 12.505], [8.924, 4.486, 4.563], [6.491, 14.148, 5.435], [12.337, 0.496, 10.145], [8.228, 11.057, 7.859], [1.403, 5.124, 6.072]], "Te": [[13.47, 9.814, 1.83], [8.087, 10.123, 14.668], [1.162, 0.508, 11.901], [4.913, 0.72, 12.605], [6.628, 6.805, 12.189], [7.092, 11.568, 4.437], [2.525, 6.774, 12.898], [7.896, 2.991, 6.747], [2.83, 3.257, 0.431], [3.404, 12.213, 14.63], [10.309, 6.35, 12.429], [14.074, 4.57, 13.333], [8.539, 9.926, 10.483], [5.003, 9.4, 7.34], [6.371, 3.225, 10.112], [2.436, 8.966, 1.768], [8.852, 0.556, 4.159], [11.945, 2.806, 2.449], [8.973, 6.006, 9.111], [13.793, 9.169, 11.622], [2.196, 3.89, 10.022], [1.093, 1.697, 4.079], [5.113, 14.549, 1.991], [0.226, 14.604, 1.239], [3.405, 5.275, 4.076], [14.573, 5.949, 2.122], [10.364, 9.916, 4.623], [7.368, 6.755, 5.198], [10.798, 13.365, 1.931], [10.097, 6.748, 1.877], [12.909, 4.857, 9.599], [0.403, 13.9, 7.613], [10.146, 14.481, 7.17], [11.361, 5.764, 5.643], [8.633, 1.678, 14.64], [9.394, 13.46, 12.482], [1.278, 7.892, 8.861], [9.926, 1.983, 10.411], [6.034, 7.018, 1.636], [3.689, 13.152, 9.522], [11.957, 8.806, 8.385], [14.422, 8.195, 4.975], [13.619, 12.275, 13.278], [4.477, 9.936, 11.191], [6.407, 3.723, 2.591], [3.771, 8.883, 4.885], [0.623, 12.104, 4.126], [12.595, 2.113, 6.367], [4.262, 2.189, 6.71]]}}, "run_times": ["melt and quench on a learned NEP in LAMMPS, and an anneal on PET-MAD-S 1.6, 6 runs (100 atoms): 1,048 to 1,303 s each on 4 vCPUs (AMD EPYC).", "r²SCAN+rVV10 relaxation in VASP, 6 runs (100 atoms): 681 to 1,806 s each on 16 vCPUs (AMD EPYC, Intel Xeon).", "r²SCAN response to a field in VASP, with no result, 3 runs: 138 to 4,978 s each on 16 vCPUs (AMD EPYC).", "r²SCAN+rVV10 elastic constants in VASP, 6 runs (100 atoms): 1,030 to 5,155 s each on 16 vCPUs (AMD EPYC).", "HSE06 levels in VASP, 4 runs (100 atoms): 179 to 328 s each on 16 vCPUs (AMD EPYC, Intel Xeon).", "r²SCAN optical spectrum in VASP, 4 runs (100 atoms): 511 to 1,042 s each on 16 vCPUs (AMD EPYC, Intel Xeon).", "r²SCAN response to a field in VASP (100 atoms): 3,881 s on 16 vCPUs (AMD EPYC).", "r²SCAN+rVV10 force constants in VASP (100 atoms): 538 s on 16 vCPUs (Intel Xeon)."]}